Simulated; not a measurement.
{"material": "amorphous SiO₂/largely crystalline HfO₂ with an oxide layer of Zr", "family": "dipole layers between amorphous silica and largely crystalline hafnia", "design": {"dopant": "Zr", "codopant": null, "share": 50}, "added_cations_1e14_per_cm2": {"Zr": 7.26}, "method": "Learned potentials made this structure. NEP89 quenched the two films, and PET-MAD relaxed them, and then, with every mass set to 25 u, melted the middle of the stack at 5000 K, held it at 3200 K for 4.5 ps, cooled it to 1400 K in 9 ps and then to 100 K, and relaxed it. r²SCAN at 500 eV (PAW, Γ point, dipole correction) then relaxed it for up to 12 steps, towards 0.12 eV/Å. Atoms tagged 0 stayed where the potentials put them, and those tagged 2 moved as one body. The undoped stacks' and crystalline oxides' values were calculated beforehand in the DFT code, with the same PAW files. A threshold shift is the vacuum step of a blank, which is the same stack with a layer of HfO₂, less this stack's.", "check_against_measurements": "This method missed its check: for six elements, differences between mean shifts were 0.32 V off, where 0.25 was allowed and predicting no change gives 0.44. That supports a large change's direction, and not its size. The other quantities are unchecked. No measured shift was compared for Zr.", "limits": "There is no silicon channel, gate metal or fixed charge, and the layer was put at the interface by hand. The potentials have no explicit long-range electrostatics. PET-MAD's energies favour large dipoles more than r²SCAN's do, so it probably exaggerates differences between layers. The slab's free faces can set its gap. The melt's height is fixed by an assumed volume for each oxide, which the added thickness mostly repeats.", "note": "This is one small glass. Its step scatters from glass to glass by 0.6 to 1.2 V, depending on the layer, so only the mean of many is a prediction. A state's shares are as the DFT code divides it among the atoms, and another division would give other shares.", "zero_of_the_shifts": "The blank only adds HfO₂ to HfO₂, which should shift nothing, yet its vacuum step lies 0.26 ± 0.05 V from that of the stack with no layer, for an unknown cause. So the zero of these shifts is unsure by about that much, and those from the blank were mostly more negative than the measured ones. This layer's mean shift is negative from the blank and positive from the stack with no layer, so the calculation doesn't show which way it moves a threshold.", "threshold_shift_of_all_cells_V": {"mean": -0.075, "standard_error": 0.065, "cells": 125, "mean_from_the_stack_with_no_layer": 0.199}, "r2SCAN": {"vacuum_step_hafnia_less_silica_eV": -1.708, "slab_gap_eV": 4.248, "highest_filled_state_shares": {"O": 0.96, "Si": 0.0, "Hf": 0.02, "Zr": 0.02}, "lowest_empty_state_shares": {"O": 0.39, "Si": 0.0, "Hf": 0.6, "Zr": 0.01}, "threshold_shift_V": 0.09, "largest_force_left_eV_per_angstrom": 0.111, "dopants": {"Zr": {"effective_coordination_number": 4.74, "oxygen_bond_angstrom": 2.057, "share_of_its_oxygens_on_Si": 0.28, "share_of_its_oxygens_on_Hf": 0.59}}, "Si_O_Si_bridges": 44, "oxygens_on_one_Si": 8, "O_O_bonds": 0}, "structure_from_the_learned_potentials": {"cell_angstrom": [10.5, 10.5, 29.0], "elements": "O O O O Si O Si O O O O O Si O O Si Si Si O Si Si O O O Si O Si O O Si O O O Si O O O O O Si Si O O Si O O O O O Si Si O O O O O O Si Si O Si O O O Si Si O O Si O O Si O O Hf Hf O O O O O O O O O Hf Hf O Hf O Hf Hf Hf Hf O O Hf O Hf O O O O O O O O Hf Hf O Hf Hf Hf O O O Hf O O O O O O Hf O Hf O O O O O O Hf Hf O O O Hf O O O O Hf Hf Zr Zr Zr O Zr O Zr O O O O O O O O Zr O O O O Zr O Zr O", "tags": "101100001101111010111001000011101101111100010001011101000000111001010010112112121122211212111222212212111212222211222221211211111212212111122212111111111111111111111111", "positions_angstrom": [[2.989, 8.291, 9.931], [8.443, 6.073, 7.749], [6.905, 6.472, 12.133], [5.415, 0.521, 11.714], [9.724, 2.888, 8.23], [2.887, 0.908, 7.935], [4.263, 3.494, 6.902], [10.034, 6.24, 5.739], [0.776, 9.424, 10.016], [7.76, 8.46, 15.951], [4.219, 4.968, 6.236], [7.513, 4.372, 9.671], [3.65, 1.736, 9.067], [5.08, 6.766, 10.289], [8.97, 6.395, 10.402], [7.697, 0.242, 5.76], [2.416, 2.462, 11.836], [8.454, 5.959, 6.116], [7.159, 1.809, 10.179], [2.92, 5.381, 12.162], [5.404, 6.944, 11.875], [3.634, 6.554, 8.097], [2.22, 6.694, 5.933], [9.507, 0.779, 12.228], [1.938, 1.7, 6.848], [7.77, 4.581, 5.525], [6.352, 8.117, 6.019], [4.83, 7.526, 5.875], [8.724, 3.146, 11.725], [6.117, 0.612, 10.238], [6.068, 3.422, 11.818], [3.028, 2.708, 6.146], [8.92, 8.795, 8.876], [8.743, 5.361, 9.187], [8.655, 2.882, 7.043], [9.653, 1.92, 9.597], [5.247, 8.485, 12.367], [4.27, 6.123, 12.703], [2.91, 1.739, 10.479], [9.849, 2.029, 11.22], [7.491, 9.409, 8.403], [9.236, 10.458, 5.316], [0.541, 7.594, 7.834], [1.987, 8.943, 11.017], [6.641, 9.567, 5.287], [3.904, 3.24, 8.495], [10.012, 4.357, 8.865], [6.782, 9.729, 9.814], [6.643, 8.289, 7.602], [3.575, 6.818, 9.677], [7.328, 3.273, 10.855], [3.027, 9.93, 11.823], [7.672, 0.173, 7.394], [1.193, 8.286, 12.246], [0.144, 10.117, 7.601], [0.609, 8.67, 5.432], [5.844, 3.1, 6.731], [0.024, 8.908, 8.682], [0.727, 7.261, 6.233], [7.322, 1.73, 5.208], [8.489, 6.825, 11.931], [3.287, 3.828, 11.88], [2.612, 5.903, 10.629], [1.306, 0.767, 5.676], [0.179, 10.134, 5.971], [4.496, 9.886, 12.509], [0.671, 2.4, 7.649], [9.248, 5.901, 13.008], [3.73, 6.478, 6.5], [7.495, 7.1, 5.473], [5.007, 0.908, 9.145], [7.357, 3.101, 6.114], [7.572, 5.368, 16.094], [4.326, 0.09, 18.425], [7.417, 7.134, 23.364], [0.883, 3.453, 19.547], [2.517, 9.409, 16.243], [8.565, 1.884, 23.792], [5.362, 1.649, 16.446], [8.891, 3.635, 21.979], [7.991, 2.118, 16.153], [10.183, 8.89, 20.199], [3.314, 5.38, 23.79], [0.917, 3.631, 21.786], [0.878, 8.883, 23.745], [0.705, 0.095, 19.594], [8.708, 1.821, 18.077], [8.566, 8.882, 23.792], [6.452, 3.631, 19.73], [6.165, 3.636, 21.78], [3.558, 8.819, 17.758], [3.634, 2.022, 18.068], [0.824, 7.341, 19.439], [7.417, 3.634, 23.366], [3.32, 8.887, 23.788], [6.124, 8.885, 23.733], [4.756, 8.886, 22.259], [10.089, 3.422, 18.044], [10.008, 8.884, 22.27], [3.319, 1.884, 23.788], [4.9, 5.404, 20.024], [3.636, 3.634, 21.971], [5.086, 3.575, 18.104], [4.486, 10.456, 14.031], [7.548, 6.961, 18.134], [3.641, 7.134, 21.979], [2.046, 1.62, 19.302], [4.756, 1.886, 22.259], [7.42, 0.133, 23.365], [0.875, 1.885, 23.747], [10.008, 1.885, 22.271], [2.17, 3.632, 23.369], [6.036, 0.267, 19.587], [10.046, 0.159, 17.864], [8.889, 7.137, 21.974], [6.12, 5.385, 23.736], [2.17, 7.134, 23.37], [6.167, 7.132, 21.778], [0.919, 7.137, 21.785], [2.623, 1.828, 16.409], [3.64, 0.137, 21.972], [2.566, 3.956, 18.535], [4.939, 1.951, 20.111], [2.174, 0.134, 23.371], [2.056, 9.14, 19.181], [6.357, 6.934, 19.752], [7.474, 1.834, 19.721], [10.129, 1.844, 20.119], [5.001, 7.269, 18.197], [0.872, 5.388, 23.737], [10.096, 7.464, 17.878], [8.562, 5.387, 23.789], [4.753, 5.384, 22.261], [3.901, 5.43, 18.184], [6.124, 1.887, 23.733], [5.581, 8.873, 20.148], [2.474, 6.846, 18.271], [6.275, 3.678, 16.347], [7.238, 0.112, 17.873], [8.892, 0.134, 21.98], [0.918, 0.133, 21.79], [6.167, 0.133, 21.779], [9.584, 8.939, 16.486], [10.004, 5.387, 22.265], [8.861, 1.666, 14.146], [2.586, 0.487, 14.97], [6.512, 0.115, 15.914], [7.63, 3.74, 18.044], [6.355, 7.117, 16.521], [0.13, 5.417, 19.865], [5.216, 2.344, 13.261], [1.75, 5.413, 13.252], [0.82, 2.594, 11.66], [10.44, 8.144, 14.932], [8.979, 10.418, 15.053], [5.281, 8.975, 16.347], [3.051, 1.842, 13.204], [4.972, 5.461, 16.469], [6.841, 1.298, 13.974], [0.021, 5.12, 14.24], [0.89, 0.28, 14.097], [7.493, 5.308, 20.116], [10.348, 5.439, 16.177], [10.027, 3.233, 14.319], [9.054, 5.362, 17.601], [5.499, 3.699, 14.538], [10.26, 9.244, 13.297], [8.772, 8.371, 12.239]]}, "structure_after_r2SCAN": {"cell_angstrom": [10.5, 10.5, 29.0], "elements": "O O O O Si O Si O O O O O Si O O Si Si Si O Si Si O O O Si O Si O O Si O O O Si O O O O O Si Si O O Si O O O O O Si Si O O O O O O Si Si O Si O O O Si Si O O Si O O Si O O Hf Hf O O O O O O O O O Hf Hf O Hf O Hf Hf Hf Hf O O Hf O Hf O O O O O O O O Hf Hf O Hf Hf Hf O O O Hf O O O O O O Hf O Hf O O O O O O Hf Hf O O O Hf O O O O Hf Hf Zr Zr Zr O Zr O Zr O O O O O O O O Zr O O O O Zr O Zr O", "tags": "101100001101111010111001000011101101111100010001011101000000111001010010112112121122211212111222212212111212222211222221211211111212212111122212111111111111111111111111", "positions_angstrom": [[2.975, 8.329, 9.913], [8.443, 6.073, 7.749], [6.913, 6.467, 12.061], [5.375, 0.542, 11.642], [9.724, 2.888, 8.23], [2.887, 0.908, 7.935], [4.263, 3.494, 6.902], [10.034, 6.24, 5.739], [0.767, 9.446, 10.012], [7.568, 8.612, 15.671], [4.219, 4.968, 6.236], [7.507, 4.382, 9.607], [3.657, 1.736, 9.052], [5.087, 6.837, 10.24], [8.992, 6.404, 10.367], [7.697, 0.242, 5.76], [2.372, 2.499, 11.764], [8.454, 5.959, 6.116], [7.163, 1.811, 10.136], [2.936, 5.406, 12.113], [5.426, 6.973, 11.819], [3.634, 6.554, 8.097], [2.22, 6.694, 5.933], [9.47, 0.814, 12.155], [1.938, 1.7, 6.848], [7.77, 4.581, 5.525], [6.352, 8.117, 6.019], [4.83, 7.526, 5.875], [8.68, 3.172, 11.687], [6.117, 0.62, 10.191], [5.999, 3.467, 11.669], [3.028, 2.708, 6.146], [8.919, 8.794, 8.872], [8.751, 5.364, 9.168], [8.655, 2.882, 7.043], [9.623, 1.915, 9.567], [5.278, 8.504, 12.359], [4.289, 6.146, 12.629], [2.898, 1.724, 10.453], [9.816, 2.061, 11.174], [7.491, 9.409, 8.403], [9.236, 10.458, 5.316], [0.541, 7.594, 7.834], [1.969, 8.948, 11.016], [6.641, 9.567, 5.287], [3.904, 3.24, 8.495], [10.012, 4.357, 8.865], [6.775, 9.724, 9.81], [6.643, 8.289, 7.602], [3.574, 6.862, 9.657], [7.297, 3.29, 10.783], [3.017, 9.907, 11.851], [7.672, 0.173, 7.394], [1.146, 8.298, 12.226], [0.144, 10.117, 7.601], [0.609, 8.67, 5.432], [5.844, 3.1, 6.731], [0.024, 8.908, 8.682], [0.727, 7.261, 6.233], [7.322, 1.73, 5.208], [8.487, 6.864, 11.868], [3.282, 3.844, 11.82], [2.613, 5.936, 10.595], [1.306, 0.767, 5.676], [0.179, 10.134, 5.971], [4.512, 9.903, 12.468], [0.671, 2.4, 7.649], [9.26, 5.967, 12.953], [3.73, 6.478, 6.5], [7.495, 7.1, 5.473], [5.018, 0.916, 9.091], [7.357, 3.101, 6.114], [7.436, 5.514, 15.92], [4.143, 0.258, 18.206], [7.234, 7.28, 23.114], [0.711, 3.595, 19.307], [2.391, 9.461, 16.083], [8.382, 2.03, 23.542], [5.203, 1.788, 16.18], [8.708, 3.782, 21.729], [7.862, 2.281, 15.946], [10.003, 9.041, 19.961], [3.132, 5.527, 23.539], [0.734, 3.778, 21.536], [0.695, 9.03, 23.494], [0.545, 0.234, 19.364], [8.546, 1.958, 17.892], [8.383, 9.028, 23.542], [6.27, 3.768, 19.489], [5.983, 3.782, 21.529], [3.429, 8.935, 17.604], [3.453, 2.176, 17.854], [0.663, 7.487, 19.222], [7.234, 3.78, 23.115], [3.138, 9.034, 23.538], [5.942, 9.032, 23.483], [4.574, 9.032, 22.008], [9.922, 3.552, 17.828], [9.826, 9.031, 22.02], [3.137, 2.031, 23.538], [4.729, 5.534, 19.782], [3.454, 3.78, 21.721], [4.919, 3.714, 17.857], [4.503, 10.511, 13.974], [7.394, 7.176, 17.909], [3.458, 7.281, 21.729], [1.868, 1.774, 19.086], [4.573, 2.032, 22.008], [7.237, 0.279, 23.115], [0.693, 2.032, 23.496], [9.825, 2.031, 22.021], [1.987, 3.779, 23.119], [5.856, 0.408, 19.336], [9.886, 0.294, 17.651], [8.706, 7.284, 21.724], [5.937, 5.531, 23.486], [1.987, 7.28, 23.119], [5.984, 7.279, 21.527], [0.736, 7.283, 21.535], [2.424, 1.939, 16.219], [3.457, 0.283, 21.722], [2.393, 4.098, 18.299], [4.762, 2.107, 19.866], [1.992, 0.28, 23.12], [1.897, 9.281, 18.995], [6.185, 7.076, 19.508], [7.29, 1.974, 19.514], [9.939, 1.979, 19.872], [4.843, 7.362, 17.965], [0.69, 5.535, 23.487], [9.92, 7.588, 17.696], [8.38, 5.533, 23.538], [4.571, 5.53, 22.01], [3.734, 5.557, 17.928], [5.941, 2.033, 23.482], [5.349, 9.015, 19.881], [2.325, 6.987, 18.087], [6.141, 3.84, 16.126], [7.08, 0.255, 17.654], [8.71, 0.28, 21.729], [0.736, 0.28, 21.539], [5.985, 0.28, 21.529], [9.361, 9.08, 16.34], [9.821, 5.534, 22.014], [8.778, 1.809, 14.036], [2.514, 0.544, 14.843], [6.35, 0.241, 15.663], [7.469, 3.863, 17.836], [6.19, 7.273, 16.295], [-0.054, 5.558, 19.632], [5.122, 2.438, 13.127], [1.791, 5.449, 13.221], [0.786, 2.653, 11.582], [10.303, 8.28, 14.851], [8.873, 10.555, 14.912], [5.138, 9.121, 16.219], [2.994, 1.871, 13.128], [4.816, 5.594, 16.225], [6.761, 1.419, 13.79], [0.035, 5.186, 14.172], [0.837, 0.352, 13.967], [7.322, 5.454, 19.849], [10.24, 5.556, 16.072], [10.036, 3.305, 14.22], [8.886, 5.515, 17.441], [5.416, 3.865, 14.31], [10.18, 9.332, 13.192], [8.711, 8.422, 12.139]]}, "run_times": ["melt and quench of 2 cells with the learned potential PET-MAD, 64 runs (168 atoms): 2,068 to 5,684 s each on 4 vCPUs (AMD EPYC, Intel Xeon).", "r²SCAN relaxation, 127 runs (168 atoms): 86 to 1,013 s each on 16 vCPUs (AMD EPYC, Intel Xeon).", "HSE06 single point, 4 runs (168 atoms): 453 to 601 s each on 16 vCPUs (AMD EPYC)."]}